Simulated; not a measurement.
{"formula": "Fe3V2Sb(PO4)6", "space_group": "R3", "property": "electric field gradients and quadrupole couplings", "method": {"name": "r²SCAN+U (U = 2.5 eV on Fe and 1 eV on V)", "program": "dft", "known_error": "In our tests on 74 crystals, none a known magnet or with a U, 83 quadrupole couplings lay typically 10% from the measured ones, but small ones can be far off, and in four salts with nearly degenerate d orbitals Fe's Mössbauer splittings were mostly 1.6 to 3 times too large."}, "notes": ["The gradients are for atoms at rest. Vzz is the tensor's principal value of largest size. A coupling is the size of eQVzz/h, for the isotope's tabulated quadrupole moment Q (Stone, IAEA, INDC(NDS)-0833, 2021). A site's number counts its element's sites in the structure's order.", "Spin–orbit coupling is left out, which can move the gradients at and beside Sb. In our tests it moved some heavy elements' by next to nothing, and Bi's in Bi₂Se₃ by over half.", "The gradients are those of the magnetic state, whose order, uneven filling of the orbitals or slight distortion can give a site a gradient or an asymmetry that the structure's symmetry forbids. Where it makes a site's atoms differ, the largest is given. An NQR line leaves out the hyperfine field of that order, which would split it.", "The remaining notes are on the crystal's structure and ground state.", "In our tests on oxides, the gap in r²SCAN with a U missed measured ones by 0.5 eV on average, and was about as often too wide as too narrow.", "r²SCAN+U can choose the wrong magnetic order, or give one to a crystal that really has none."], "caution": "Some of these results are doubtful; see the notes after them.", "values": {"sites": {"Fe1": {"Vzz_1e21_V_per_m2": 0.95, "asymmetry": 0.0}, "Fe2": {"Vzz_1e21_V_per_m2": 0.07, "asymmetry": 0.0}, "Fe3": {"Vzz_1e21_V_per_m2": -0.21, "asymmetry": 0.0}, "V1": {"Vzz_1e21_V_per_m2": -0.83, "asymmetry": 0.0, "isotope": "51V", "quadrupole_coupling_size_MHz": 1.04, "highest_NQR_line_MHz": 0.222}, "V2": {"Vzz_1e21_V_per_m2": -0.67, "asymmetry": 0.0, "isotope": "51V", "quadrupole_coupling_size_MHz": 0.84, "highest_NQR_line_MHz": 0.18}, "Sb": {"Vzz_1e21_V_per_m2": -0.039, "asymmetry": 0.0, "Vzz_axis": "along c", "isotope": "121Sb", "quadrupole_coupling_size_MHz": 0.51, "highest_NQR_line_MHz": 0.153}, "P1": {"Vzz_1e21_V_per_m2": 3.99, "asymmetry": 0.27}, "P2": {"Vzz_1e21_V_per_m2": 3.73, "asymmetry": 0.5}, "O1": {"Vzz_1e21_V_per_m2": -11.4, "asymmetry": 0.98, "isotope": "17O", "quadrupole_coupling_size_MHz": 7.03, "highest_NQR_line_MHz": 1.86}, "O2": {"Vzz_1e21_V_per_m2": 9.53, "asymmetry": 0.69, "isotope": "17O", "quadrupole_coupling_size_MHz": 5.9, "highest_NQR_line_MHz": 1.64}, "O3": {"Vzz_1e21_V_per_m2": 10.2, "asymmetry": 0.15, "isotope": "17O", "quadrupole_coupling_size_MHz": 6.33, "highest_NQR_line_MHz": 1.89}, "O4": {"Vzz_1e21_V_per_m2": 14.7, "asymmetry": 0.2, "isotope": "17O", "quadrupole_coupling_size_MHz": 9.12, "highest_NQR_line_MHz": 2.72}, "O5": {"Vzz_1e21_V_per_m2": 9.96, "asymmetry": 0.14, "isotope": "17O", "quadrupole_coupling_size_MHz": 6.16, "highest_NQR_line_MHz": 1.84}, "O6": {"Vzz_1e21_V_per_m2": 10.2, "asymmetry": 0.15, "isotope": "17O", "quadrupole_coupling_size_MHz": 6.33, "highest_NQR_line_MHz": 1.89}, "O7": {"Vzz_1e21_V_per_m2": 9.61, "asymmetry": 0.57, "isotope": "17O", "quadrupole_coupling_size_MHz": 5.95, "highest_NQR_line_MHz": 1.69}, "O8": {"Vzz_1e21_V_per_m2": 9.93, "asymmetry": 0.63, "isotope": "17O", "quadrupole_coupling_size_MHz": 6.15, "highest_NQR_line_MHz": 1.73}}}, "structure": {"cell": {"a": 8.585, "c": 20.775}, "sites": [["Fe", "3a", 0, 0, 0], ["Fe", "3a", 0, 0, 0.2112], ["Fe", "3a", 0, 0, 0.4983], ["V", "3a", 0, 0, 0.3554], ["V", "3a", 0, 0, 0.8601], ["Sb", "3a", 0, 0, 0.7119], ["P", "9b", 0.0025, 0.2938, 0.1046], ["P", "9b", 0.0387, 0.6696, 0.2706], ["O", "9b", 0.0157, 0.1781, 0.7778], ["O", "9b", 0.0173, 0.8349, 0.2802], ["O", "9b", 0.1359, 0.4662, 0.8326], ["O", "9b", 0.1367, 0.6662, 0.3337], ["O", "9b", 0.1412, 0.4645, 0.7107], ["O", "9b", 0.1455, 0.678, 0.2122], ["O", "9b", 0.1645, 0.4844, 0.0977], ["O", "9b", 0.1675, 0.6871, 0.599]], "relaxed_in": "r²SCAN+U (U = 2.5 eV on Fe and 1 eV on V)", "starting_structure": "a calculated one from the Materials Project"}, "ground_state": {"method": "r²SCAN+U", "program": "dft", "energy_above_hull_meV_per_atom": 65, "magnetic_order": "ferrimagnetic"}, "notes_on_the_results": {"notes": ["Where the asymmetry is near 1, Vzz's sign and axis say little."]}, "run_times": {"this_property": ["r²SCAN+U single point with electric field gradients, 3 runs (36 atoms, 108 k-points, spin-polarised): 78 s to 9.4 min each on 16 vCPUs (AMD EPYC), summing to 14 min.", "r²SCAN+U single point (36 atoms, 108 k-points, spin-polarised): 2.9 min on 16 vCPUs (AMD EPYC).", "Together these used 4.5 vCPU-hours."]}}